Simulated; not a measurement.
{"formula": "Ba3Lu4O9", "space_group": "R3", "property": "refractive index and optical absorption", "method": {"name": "r²SCAN by independent particles, moved to HSE06's gap, without excitons, local fields, phonons or spin–orbit coupling", "program": "dft", "known_error": "In our tests on 54 crystals with direct gaps over 1.2 eV, it missed the refractive index measured below the gap by 3% on average, while Abbe numbers were about a quarter too high, and absorption near the edge was often only half the measured."}, "notes": ["r²SCAN puts lutetium's filled 4f level too high, so it may form the valence top here or mix into it, where a real crystal's doesn't.", "The remaining notes are on the crystal's structure and ground state.", "The gap in r²SCAN is typically 20 to 30% too narrow, by our tests."], "structure": {"cell": {"a": 5.999, "c": 24.866}, "sites": [["Ba", "3a", 0, 0, 0], ["Ba", "3a", 0, 0, 0.1617], ["Ba", "3a", 0, 0, 0.5829], ["Lu", "3a", 0, 0, 0.2987], ["Lu", "3a", 0, 0, 0.4234], ["Lu", "3a", 0, 0, 0.7373], ["Lu", "3a", 0, 0, 0.8623], ["O", "9b", 0.0009, 0.5413, 0.5808], ["O", "9b", 0.0137, 0.4429, 0.0247], ["O", "9b", 0.1133, 0.7645, 0.4684]], "relaxed_in": "r²SCAN", "starting_structure": "a calculated one from the Materials Project"}, "values": {"refractive_index_at_long_wavelengths": 1.96, "electronic_permittivity": 3.85, "refractive_index_at_589_nm": 2.0, "refractive_index_at_589_nm_by_polarisation": {"across c": 1.99, "along c": 2.02}, "birefringence_at_long_wavelengths": 0.029, "birefringence_at_589_nm": 0.033, "abbe_number": 39, "onset_of_direct_absorption_at_1_per_μm_eV": 5.06, "onset_above_band_gap_eV": 0.06, "onset_of_direct_absorption_at_10_per_μm_eV": 5.56, "direct_absorption_at_589_nm_per_μm": 0, "efficiency_of_an_ideal_solar_cell_0.5_μm_thick_by_direct_absorption_percent": 0.0}, "ground_state": {"method": "r²SCAN", "program": "dft", "energy_above_hull_meV_per_atom": 0, "magnetic_order": "none"}, "notes_on_the_results": {"notes": ["Every transition is moved up by 1.05 eV, which makes the least direct gap 5.00 eV, as in HSE06. That is also its band gap.", "The transition across r²SCAN's least direct gap, at Γ, is allowed: its Kane energy 2|p|²/m is 1.3 eV, as a mean over polarisations (0.00 across c and 4.0 along c). Another strong transition lies only 0.06 eV higher, and isn't counted.", "Some polarisation reaches 1 per μm at 5.01 eV, and at 5.12 eV all of them do, a spread of 0.11 eV. By axis, it is first reached at 5.12 eV across c and 5.01 eV along c.", "Up to 12 eV, the mean ε₂, smoothed, has a peak of 5.3 at 8.6 eV.", "The onsets share the error of HSE06's gap. In our tests on crystals other than halides to which it gave 4 to 6 eV, HSE06 missed 14 measured band gaps by 0.4 eV on average, nearly always too narrow, and 28 edges of absorption by as much, either way."]}, "run_times": {"this_property": ["HSE06 single point with band energies (16 atoms, 25 k-points, bands at 2 k-points): 92 s on 16 vCPUs (Intel Xeon).", "r²SCAN single point with independent-particle optics, 2 runs (16 atoms, 81 k-points): 23 s (1 k-point for the optics, 65 empty bands) and 5.3 min (89 empty bands) on 4 vCPUs (AMD EPYC).", "Together these used 47 vCPU-minutes."]}}